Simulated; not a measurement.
{"formula": "Sr2AgAl3", "space_group": "Cm", "property": "plasma frequency and Fermi velocity", "method": {"name": "r²SCAN", "program": "The DFT code and BoltzTraP2 26.3.1", "known_error": "In our tests on 28 metals, its plasma frequencies missed the measured ones by 13% in the median and were mostly too high, most of all in the magnets Fe and FeSn, at 1.7 and 2.6 times the measured."}, "notes": ["BoltzTraP2 interpolated the bands from 375 irreducible k-points. The sums over the Fermi surface are at 300 K, without spin–orbit coupling. The plasma frequency is Drude's, unscreened. All electrons are taken to have one mean free path λ, which isn't calculated. Correlations that make electrons heavier are left out."], "values": {"plasma_frequency_eV": 3.48, "rms_fermi_velocity_1e5_m_per_s": 4.26, "resistivity_times_mean_free_path_1e-16_ohm_m2": 20.0, "lowest_plasma_frequency_eV": 2.52, "highest_plasma_frequency_eV": 4.24, "resistivity_times_mean_free_path_along_best_axis_1e-16_ohm_m2": 13.9, "resistivity_times_mean_free_path_along_worst_axis_1e-16_ohm_m2": 36.3}, "structure": {"cell": {"a": 11.195, "b": 4.707, "c": 7.885, "beta": 133.1}, "sites": [["Sr", "2a", 0, 0, 0], ["Sr", "2a", 0.1029, 0, 0.6103], ["Ag", "2a", 0.3862, 0, 0.5809], ["Al", "2a", 0.3914, 0, 0.2064], ["Al", "2a", 0.7143, 0, 0.3995], ["Al", "2a", 0.7179, 0, 0.0405]], "relaxed_in": "r²SCAN", "starting_structure": "a calculated one from the Alexandria database"}, "ground_state": {"method": "r²SCAN", "program": "dft", "energy_above_hull_meV_per_atom": 20, "magnetic_order": "none"}, "notes_on_the_results": {"notes": ["The plasma frequency is 4.24 eV along b, 3.47 at 18° from a and 2.52 at 18° from the normal to the ab plane, with a root mean square of 3.48. On their own k-mesh, these sums have 0.65 states per eV and atom at the Fermi level.", "The resistivity times λ is 13.9 × 10⁻¹⁶ Ω m² along b, 19.8 at 9° from a and 36.3 at 9° from the normal to the ab plane, with a harmonic mean of 20.0."]}, "run_times": {"this_property": ["r²SCAN single point with band energies, 3 runs (6 atoms, 320 k-points): from 10 s (bands at 143 k-points) to 20 s (bands at 375 k-points) on 16 vCPUs (AMD EPYC), summing to 47 s.", "BoltzTraP2, band interpolation and Boltzmann transport, 2 runs (6 atoms, 3 bands): 6 s (143 irreducible k-points) and 6 s (375 irreducible k-points) on 4 vCPUs (AMD EPYC).", "Together these used 13 vCPU-minutes."]}}